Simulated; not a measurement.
{"title": "HF breaking the Si–N back bond (to *N) of (*N)₂(*NH)SiF, with H₂O as the proton's relay, on amorphous Si₃N₄ with 4.3 F and 4.3 NH per nm², at site 2", "sort": "cleavage of a back bond", "process": "chemical etching, by neutral molecules or atoms in a vacuum, with no ions, light or solvent", "equation": "(*N)₂(*NH)SiF + HF(g) + H₂O(g) → (*N)(*NH)SiF₂ + *NH + H₂O(g)", "notation": "A star marks an atom that is bound to the rest of the solid, a dot a dangling bond, and (g) one molecule or atom in the gas.", "surface": "amorphous Si₃N₄ with 4.3 F and 4.3 NH per nm². The values are those of this slab's site 2 alone, and a glass's other sites can differ widely, even with the same formula.", "molecules": ["HF, hydrogen fluoride", "H₂O, water"], "series": [{"series": "A molecule breaks one of a surface atom's bonds (the etchant: HF; the surface: amorphous Si₃N₄ with 4.3 F and 4.3 NH per nm²; the site: 2; the bond: to *N (a back bond); the atom's end groups: F; the atom's bonds to the solid: 3)", "what_changes": "the proton's relay", "here": "H₂O"}, {"series": "A molecule breaks one of a surface atom's bonds (the etchant: HF; the proton's relay: H₂O; the surface: amorphous Si₃N₄ with 4.3 F and 4.3 NH per nm²; the site: 2; the atom's end groups: F; the atom's bonds to the solid: 3; the kind of bond: one to the solid)", "what_changes": "the bond", "here": "to *N (a back bond)"}, {"series": "A molecule breaks one of a surface atom's bonds (the etchant: HF; the proton's relay: H₂O; the atom's end groups: F; the atom's bonds to the solid: 3; the kind of bond: one to the solid)", "what_changes": "the surface and its site, and where an atom has unlike bonds the one that breaks", "here": "amorphous Si₃N₄ with 4.3 F and 4.3 NH per nm²; site 2; (*N)₂(*NH)SiF; bond to *N (a back bond)"}, {"series": "A molecule breaks one of a surface atom's bonds (the etchant: HF; the proton's relay: H₂O; the surface: amorphous Si₃N₄ with 4.3 F and 4.3 NH per nm²; the site: 2; the atom's end groups at first: F; the kind of bond: one to the solid; the earlier steps' gas: HF)", "what_changes": "the number of earlier steps on that atom, and where an atom has unlike bonds the one that breaks", "here": "0, (*N)₂(*NH)SiF, bond to *N (a back bond)"}], "method": {"slab": "The slab was cut from a glass that learned NEP potentials quenched from the melt, and that r²SCAN+rVV10 relaxed to zero stress. Its lower part is held, and the cut bonds there are capped with H. The learned PET-MAD-S 1.6 annealed both the glass and the slab's top, and r²SCAN+rVV10 then chose among several forms. For this record DFT relaxed all but the 39 held atoms of the slab's 95 (Si₃₁N₄₁H₁₈F₅), in a periodic cell of 10.73 by 10.87 Å at 87° (1.16 nm²) that is 25 Å high. The cell's sides and the held atoms' places were set beforehand, with our DFT code, another plane-wave PAW code.", "dft": "Plane-wave PAW DFT in VASP 6.6.1, with a cutoff of 500 eV, the Γ point alone, Gaussian smearing of 0.01 eV and a dipole correction. Each gas is one molecule in a box, at the same cutoff. The PAW datasets are VASP's F_GW_new, H_GW, N_GW_new, O_GW_new and Si, whose projectors are applied in real space on slabs. Structures were converged on r²SCAN+rVV10's own forces, to 0.03 eV/Å unless a doubt says otherwise, by our optimiser, in which a learned potential only chooses the next point. Each energy is then a single point from a fresh start, with its total moment held at a whole number. Where a closed shell on a slab had orbitals that polarise easily, or a narrow gap, a start with opposed moments was tried too, and a triplet if that won, if the gap was narrow or, in r²SCAN+rVV10, if one atom had filled and empty levels close together. A molecule with a small gap was tried at other total moments. Other methods began from r²SCAN+rVV10's moments, and on a slab kept an open shell's total. The lowest state is given, and that search can miss a lower one. The values in HSE06-D3(BJ), rev-vdW-DF2 and RPBE are such single points on r²SCAN+rVV10's structures, and not those methods' own minima or saddles. RPBE has no dispersion term, so can put a state that dispersion binds, as it does a large adsorbed molecule, far too high. Short launches in RPBE start each run, seed its spins, and print the charges of r²SCAN+rVV10's orbitals, which they then hold still. Their energies and forces, of which VASP can warn, aren't used. HSE06's exact exchange is on VASP's coarser grid (PRECFOCK = Fast), which by an estimate puts about 1% of such cases off by 0.02 to 0.05 eV, or over 10% of a small value.", "search": "Paths were searched with the potential PET-MAD (PET-MAD-S 1.6, learned from r²SCAN without spin), with D3(BJ) added. From 2 choices of reacting atoms it relaxed 160 poses with the bonds half made, tried to climb from 10 of them to saddles, and drove the bonds from 16 other starts, and found 16 paths, repeats included. 3 of the lowest paths were then tried in DFT. The record gives one that runs downhill from the gas if there is one, and otherwise the lowest, preferring those without side reactions. Each saddle has a negative curvature in DFT, and was followed down on both sides. A lower path, or another reaction altogether, may exist. Any barrier between the gas and the path's start wasn't searched for in DFT. Beside those counts, a second search from 31 new starts, with another learned potential, offered DFT no further path. The lowest product was also sought by a second search, from new starts. Adsorbed forms were then sought again, by 236 relaxations on PET-MAD, this time also keeping those in which a proton passes to a base. DFT relaxed none of the new forms. DFT also relaxed an adsorbed form that an earlier search had met on this surface, for this step or another. That gave the adsorbed complex.", "zero_point_terms": "They are harmonic, from the vibrations of 13 atoms at and around the reacting bonds, with all the others held. DFT's are from central differences of 0.03 Å, which soften the turning of an X–H, so that a free H₂'s or HF's reads up to about 200i cm⁻¹. "}, "known_errors": ["Where 17 saddles from the same search were set against experiments, mostly for small molecules on silicon and metals, r²SCAN+rVV10's energy from the gas was off by 0.38 eV on average (70% of their mean size), and too low in 16. Against seven measured activation energies of eliminations from silanes, halodisilanes and germanes in the gas, r²SCAN+rVV10 with zero-point terms was off by 0.18 eV on average (8%), and missed our mark on the changes between like reactions (0.28 eV off, or about 100% of their mean size). On those molecules ωB97M-V (7%) and CCSD(T) (5%) met our marks. The highest step of one atom's removal didn't predict the measured activation energies of eight whole etches of Si and SiO₂, and missed our mark. Three of those, all by halogens or their atoms, had a stage for which no path to a stable product was found, and the other five were off by 0.8 eV on average (about 80%). These checks, and any counts of repeated searches, are from calculations in our DFT code, another code. The quickest 26 of 28 steps that were searched afresh in both codes had the same sort of outcome, though in one a search found only a part of the path. Their r²SCAN+rVV10 barriers and other energies differed by a mean 0.018 eV (under 2%), and by at most 0.05 eV but for two reaction energies (0.13 and 0.28 eV), whose searches probably found different products. The other 2 weren't compared.", "In a random 44 steps with a whole barrier, a harder search from another seed moved that by a mean 0.04 eV (3%), and lowered no highest saddle by over 0.05 eV, but in two it found only a barrier 0.3 or 0.5 eV (5 or 48%) higher. Of eight with a partial or stray path, it lowered one by 1.05 eV (75% of those barriers' mean). Of 11 with no barrier, it gave a saddle in one. ", "Energies are electronic ones, extrapolated to no smearing, with no zero-point, thermal or entropy terms and no spin–orbit coupling. They hold for this slab and coverage, and the slab's size wasn't varied for this case.", "A lower adsorbed form may still lie nearby. "], "doubts": ["This is one patch of 1.2 nm² of one glass, whose sites differ from each other and from other patches'. Its top has tetrahedra that share an edge, which may be unusually reactive.", "Some of these results are doubtful; see the notes after them."], "reacting_bonds": {"mechanism_searched": "The reacting Si atom gains F, and the N atom from which it parts gains H. The proton goes by way of H₂O, which takes it and gives up one of its own.", "site_and_mechanism": "by a relay", "bonds_to_form": ["Si62–F96", "O98–H97", "N56–H99"], "bonds_to_break": ["F96–H97", "O98–H99", "Si62–N56"]}, "outcome": "One saddle was found on the path.", "values": [{"quantity": "barrier", "definition": "The energy of the saddle less that of the adsorbed complex. The path itself starts 0.17 eV above the latter, and no barrier between those two was calculated.", "eV": {"r²SCAN+rVV10": 1.23, "HSE06-D3(BJ)": 1.42, "rev-vdW-DF2": 1.28, "RPBE": 1.63}, "agreement": "The slab's 3 methods with dispersion span 0.19 eV, or 15% of r²SCAN+rVV10's value.", "zero_point_term_to_add_eV": {"r²SCAN+rVV10": -0.03}}, {"quantity": "saddle's energy from the gas", "definition": "The energy of the saddle less that of the reactants apart. It's negative where the saddle lies below the gas's level.", "eV": {"r²SCAN+rVV10": -0.12, "HSE06-D3(BJ)": 0.15, "rev-vdW-DF2": 0.01, "RPBE": 0.93}, "agreement": "The slab's 3 methods with dispersion disagree on the sign, and span 0.27 eV, or 225% of r²SCAN+rVV10's value. RPBE, without dispersion, has the opposite sign to r²SCAN+rVV10.", "zero_point_term_to_add_eV": {"r²SCAN+rVV10": 0.17}}, {"quantity": "reverse barrier", "definition": "The energy of the saddle less that of the path's end.", "eV": {"r²SCAN+rVV10": 0.8, "HSE06-D3(BJ)": 0.92, "rev-vdW-DF2": 0.58, "RPBE": 0.82}, "agreement": "The slab's 3 methods with dispersion span 0.34 eV, or 43% of r²SCAN+rVV10's value.", "zero_point_term_to_add_eV": {"r²SCAN+rVV10": -0.08}}, {"quantity": "adsorption energy", "definition": "The energy of the adsorbed complex less that of the reactants apart. It's negative where the gas binds, before it reacts. Only places near the reacting sites were searched.", "eV": {"r²SCAN+rVV10": -1.34, "HSE06-D3(BJ)": -1.27, "rev-vdW-DF2": -1.26, "RPBE": -0.7}, "agreement": "The slab's 3 methods with dispersion agree on the sign, and span 0.08 eV, or 6% of r²SCAN+rVV10's value. RPBE, without dispersion, has the same sign as r²SCAN+rVV10.", "zero_point_term_to_add_eV": {"r²SCAN+rVV10": 0.2}}, {"quantity": "reaction energy", "definition": "The energy of the products apart less that of the reactants apart. It's negative where the step releases energy. The surface after was relaxed from this path's end, and may not be in its lowest form.", "eV": {"r²SCAN+rVV10": -0.38, "HSE06-D3(BJ)": -0.28, "rev-vdW-DF2": -0.07, "RPBE": 0.27}, "agreement": "The slab's 3 methods with dispersion agree on the sign, and span 0.31 eV, or 82% of r²SCAN+rVV10's value. RPBE, without dispersion, has the opposite sign to r²SCAN+rVV10.", "zero_point_term_to_add_eV": {"r²SCAN+rVV10": 0.16}}, {"quantity": "reaction energy to the lowest product found", "definition": "The same equation's energy, to the lowest product of a separate search over sites and conformers, which a learned potential proposed and DFT relaxed. No path to that product was calculated. This case's series take this value. Its route or site: by a relay. In it N48 is bonded to H99, Si31 and Si61; Si62 is bonded to F96, F92, N56 and N68; F96 is bonded to Si62; H99 is bonded to N48.", "eV": {"r²SCAN+rVV10": -2.29, "HSE06-D3(BJ)": -2.17, "rev-vdW-DF2": -1.93, "RPBE": -1.72}, "agreement": "The slab's 3 methods with dispersion agree on the sign, and span 0.36 eV, or 16% of r²SCAN+rVV10's value. RPBE, without dispersion, has the same sign as r²SCAN+rVV10."}, {"quantity": "reaction energy before anything leaves", "definition": "The energy of the path's end less that of the reactants apart.", "eV": {"r²SCAN+rVV10": -0.92, "HSE06-D3(BJ)": -0.77, "rev-vdW-DF2": -0.56, "RPBE": 0.1}, "agreement": "The slab's 3 methods with dispersion agree on the sign, and span 0.36 eV, or 39% of r²SCAN+rVV10's value. RPBE, without dispersion, has the opposite sign to r²SCAN+rVV10.", "zero_point_term_to_add_eV": {"r²SCAN+rVV10": 0.24}}, {"quantity": "desorption energy of what leaves", "definition": "The energy of the products apart less that of the path's end. It includes the surface's relaxation afterwards, and no barrier to it was searched for. In r²SCAN+rVV10 its surface after the step lies 1.91 eV above the lowest product found, so a better way to the gas may need up to that much less.", "eV": {"r²SCAN+rVV10": 0.54, "HSE06-D3(BJ)": 0.48, "rev-vdW-DF2": 0.49, "RPBE": 0.17}, "agreement": "The slab's 3 methods with dispersion agree on the sign, and span 0.06 eV, or 11% of r²SCAN+rVV10's value. RPBE, without dispersion, has the same sign as r²SCAN+rVV10.", "zero_point_term_to_add_eV": {"r²SCAN+rVV10": -0.09}}], "rate_constants": {"about": "log₁₀ of rates in s⁻¹ over one saddle at one site, by harmonic transition-state theory. Each takes its method's energies, and r²SCAN+rVV10's quantum vibrations of the atoms that the zero-point terms cover, with those under 50 cm⁻¹ raised to that. The spread is that of the methods with dispersion. It isn't the whole error, since tunnelling, other paths, anharmonic motion and the other atoms' entropy are left out. None is given where a barrier is too low for the theory, or from a molecule that the method binds by under 3kT. They haven't been checked against measurements, and aren't rates of growth or etching.", "tables": [{"of": "From the adsorbed complex over the saddle. The molecule can desorb instead, so this doesn't rank gases by how readily they react.", "rates": [{"celsius": 25, "log10_per_second": {"r²SCAN+rVV10": -8.3, "HSE06-D3(BJ)": -11.6, "rev-vdW-DF2": -9.1, "RPBE": -15.0}, "spread_in_decades": 3.3}, {"celsius": 250, "log10_per_second": {"r²SCAN+rVV10": 0.4, "HSE06-D3(BJ)": -1.5, "rev-vdW-DF2": -0.1, "RPBE": -3.4}, "spread_in_decades": 1.9}, {"celsius": 600, "log10_per_second": {"r²SCAN+rVV10": 5.0, "HSE06-D3(BJ)": 3.9, "rev-vdW-DF2": 4.7, "RPBE": 2.7}, "spread_in_decades": 1.1}]}, {"of": "Backwards from the path's end over the saddle. The molecule can desorb instead, so this doesn't rank gases by how readily they react. ", "rates": [{"celsius": 25, "log10_per_second": {"r²SCAN+rVV10": 0.0, "HSE06-D3(BJ)": -2.0, "rev-vdW-DF2": 3.8, "RPBE": -0.4}, "spread_in_decades": 5.8}, {"celsius": 250, "log10_per_second": {"r²SCAN+rVV10": 5.2, "HSE06-D3(BJ)": 4.0, "rev-vdW-DF2": 7.3, "RPBE": null}, "spread_in_decades": 3.3}, {"celsius": 600, "log10_per_second": {"r²SCAN+rVV10": 7.9, "HSE06-D3(BJ)": 7.2, "rev-vdW-DF2": 9.2, "RPBE": null}, "spread_in_decades": 2.0}]}]}, "states": {"about": "All of these are r²SCAN+rVV10's, unless a key names another method. An atom's number is its place in the cell, and a bonded neighbour is any atom within about 1.3 times the sum of the covalent radii, which at a saddle can be a mere contact. Energies count from the surface before the step, with any arriving gas far away. An imaginary wavenumber is from DFT's curvature along a direction that the optimiser's model gave, so its size is roughly a lower limit. Stiff vibrations are the harmonic ones above 1300 cm⁻¹, of the atoms around the reacting bonds alone. A slab's gap and edges are those of the whole thin slab at its k-points, surface states and underside included, so they aren't the material's own. Where a molecule has no bound empty level, its LUMO is a state of its box. The dipole is the whole cell's, and is positive where its positive end is on top. Bader's charges are from VASP's smooth valence density, in basins that critic2 found, and in tests lay up to 0.23 e from those of our DFT code (about 6% of Si's, and 10% of H's). ", "in_order": [{"state": "the surface before the step", "is": "a minimum", "lengths_Å": {"Si62–N56": 1.8}, "stiff_vibrations_per_cm": [3591], "bonded_neighbours_Å": {"N56": "Si60 1.71, Si51 1.72, Si62 1.80", "Si62": "F92 1.59, N68 1.69, N56 1.80, N48 1.84"}, "bader_charges_e": {"N56": -2.29, "Si62": 3.11}, "gap_eV": {"r²SCAN+rVV10": 4.04, "HSE06-D3(BJ)": 4.97}, "band_edges_from_the_vacuum_eV": {"r²SCAN+rVV10": {"highest_filled": -6.24, "lowest_empty": -2.2}, "HSE06-D3(BJ)": {"highest_filled": -6.93, "lowest_empty": -1.96}}, "dipole_e_Å": -0.63}, {"state": "the first arriving gas", "is": "a molecule of HF", "lengths_Å": {"F96–H97": 0.92}, "stiff_vibrations_per_cm": [4055], "bonded_neighbours_Å": {"F96": "H97 0.92", "H97": "F96 0.92"}, "bader_charges_e": {"F96": -0.77, "H97": 0.77}, "homo_lumo_gap_eV": {"r²SCAN+rVV10": 9.72, "HSE06-D3(BJ)": 10.73}}, {"state": "the second arriving gas", "is": "a molecule of H₂O", "lengths_Å": {"O98–H99": 0.96}, "stiff_vibrations_per_cm": [1629, 3778, 3882], "bonded_neighbours_Å": {"O98": "H99 0.96, H100 0.96", "H99": "O98 0.96"}, "bader_charges_e": {"O98": -1.25, "H99": 0.62}, "homo_lumo_gap_eV": {"r²SCAN+rVV10": 7.19, "HSE06-D3(BJ)": 7.95}}, {"state": "the adsorbed complex", "is": "a minimum off the path, the lowest that was found with the gas whole, which may lie at another site", "energy_eV": -1.34, "lengths_Å": {"O98–H97": 1.46, "F96–H97": 0.99, "O98–H99": 0.99, "F96–H87": 1.74, "H99–N72": 1.85}, "stiff_vibrations_per_cm": [1660, 2684, 3274, 3299, 3782], "bonded_neighbours_Å": {"N72": "H90 1.02, Si69 1.75, Si59 1.76", "H87": "N68 1.03", "F96": "H97 0.99", "H97": "F96 0.99", "O98": "H100 0.97, H99 0.99", "H99": "O98 0.99"}, "bader_charges_e": {"N72": -1.97, "H87": 0.57, "F96": -0.82, "H97": 0.76, "O98": -1.31, "H99": 0.67, "sum over the atoms from the gas": -0.03}, "gap_eV": {"r²SCAN+rVV10": 4.06, "HSE06-D3(BJ)": 4.99}, "dipole_e_Å": -0.89}, {"state": "the path's start", "is": "a minimum", "energy_eV": -1.18, "lengths_Å": {"Si62–F96": 3.26, "O98–H97": 1.52, "N56–H99": 3.44, "F96–H97": 0.98, "O98–H99": 0.96, "Si62–N56": 1.8}}, {"state": "the saddle", "is": "a saddle", "energy_eV": -0.12, "lengths_Å": {"Si62–F96": 1.77, "O98–H97": 1.01, "N56–H99": 1.55, "F96–H97": 1.5, "O98–H99": 1.09, "Si62–N56": 1.91}, "angles_deg": {"H97–F96–Si62": 118, "N56–Si62–F96": 90, "F96–H97–O98": 141, "H99–O98–H97": 94, "O98–H99–N56": 166, "Si62–N56–H99": 95}, "imaginary_wavenumber_per_cm": 241, "stiff_vibrations_per_cm": [1544, 1648, 1952, 3006, 3551, 3626], "bonded_neighbours_Å": {"N56": "Si60 1.75, Si51 1.75, Si62 1.91", "Si62": "F92 1.62, F96 1.77, N68 1.70, N56 1.91, N48 2.15", "F96": "Si62 1.77", "H97": "O98 1.01", "O98": "H100 0.98, H97 1.01, H99 1.09", "H99": "O98 1.09"}, "bader_charges_e": {"N56": -2.23, "Si62": 3.12, "F96": -0.84, "H97": 0.72, "O98": -1.28, "H99": 0.63}, "gap_eV": {"r²SCAN+rVV10": 4.18, "HSE06-D3(BJ)": 5.04}, "dipole_e_Å": -0.23}, {"state": "the path's end", "is": "a minimum", "energy_eV": -0.92, "lengths_Å": {"Si62–F96": 1.66, "O98–H97": 0.97, "N56–H99": 1.04, "F96–H97": 1.89, "O98–H99": 1.85, "Si62–N56": 3.21}, "stiff_vibrations_per_cm": [1608, 3187, 3532, 3682, 3843], "bonded_neighbours_Å": {"N56": "H99 1.04, Si60 1.67, Si51 1.69", "Si62": "F92 1.61, F96 1.66, F91 1.79, N68 1.69, N48 1.89", "F96": "Si62 1.66", "H97": "O98 0.97", "O98": "H100 0.96, H97 0.97", "H99": "N56 1.04"}, "bader_charges_e": {"N56": -2.05, "Si62": 3.21, "F96": -0.85, "H97": 0.68, "O98": -1.29, "H99": 0.52}, "gap_eV": {"r²SCAN+rVV10": 4.26, "HSE06-D3(BJ)": 5.12}, "dipole_e_Å": -0.36, "other_bonds_since_the_reactants": "Si62–F91 formed"}, {"state": "the surface after the step", "is": "a minimum", "lengths_Å": {"Si62–F96": 1.64, "N56–H99": 1.02, "Si62–N56": 3.22}, "stiff_vibrations_per_cm": [3478, 3527], "bonded_neighbours_Å": {"N56": "H99 1.02, Si60 1.68, Si51 1.70", "Si62": "F92 1.62, F96 1.64, F91 1.79, N68 1.69, N48 1.90", "F96": "Si62 1.64", "H99": "N56 1.02"}, "bader_charges_e": {"N56": -1.99, "Si62": 3.21, "F96": -0.85, "H99": 0.46}, "gap_eV": {"r²SCAN+rVV10": 4.28, "HSE06-D3(BJ)": 5.12}, "band_edges_from_the_vacuum_eV": {"r²SCAN+rVV10": {"highest_filled": -6.36, "lowest_empty": -2.07}, "HSE06-D3(BJ)": {"highest_filled": -7.04, "lowest_empty": -1.92}}, "dipole_e_Å": -0.66, "other_bonds_since_the_reactants": "Si62–F91 formed"}, {"state": "the leaving gas", "is": "a molecule of H₂O", "lengths_Å": {"O98–H97": 0.96}, "stiff_vibrations_per_cm": [1632, 3778, 3882], "bonded_neighbours_Å": {"H97": "O98 0.96", "O98": "H97 0.96, H100 0.96"}, "bader_charges_e": {"H97": 0.61, "O98": -1.23}, "homo_lumo_gap_eV": {"r²SCAN+rVV10": 7.2, "HSE06-D3(BJ)": 7.95}}]}, "structures": {"about": "Positions in Å of the reacting groups and the atoms that hold them, with the vacuum along +z. The minima and saddles are r²SCAN+rVV10's. The slab is periodic in its plane, so two bonded atoms may be printed a cell apart.", "the path's start": "N48 7.79 2.45 11.43; Si51 3.67 2.46 11.62; N56 4.75 1.27 12.20; Si60 3.80 -0.15 12.27; Si62 6.46 1.74 12.50; N68 7.39 0.39 12.90; F91 8.98 3.05 13.74; F92 6.28 2.79 13.69; F96 5.18 0.01 14.95; H97 4.59 0.72 15.28; O98 3.70 1.86 15.74; H99 3.87 2.66 15.23; H100 2.75 1.69 15.62", "the saddle": "N48 7.85 2.43 11.45; Si51 3.65 2.47 11.62; N56 4.66 1.33 12.49; Si60 3.75 -0.15 12.30; Si62 6.48 1.72 12.94; N68 7.51 0.37 12.89; F91 9.03 3.00 13.76; F92 6.38 3.25 13.46; F96 6.17 1.27 14.62; H97 4.83 1.64 15.21; O98 3.90 1.93 14.93; H99 4.08 1.75 13.87; H100 3.22 1.28 15.19", "the path's end": "N48 8.10 2.53 11.44; Si51 3.61 2.45 11.64; N56 4.50 1.22 12.38; Si60 3.65 -0.21 12.30; Si62 7.47 2.16 13.18; N68 7.55 0.50 12.89; F91 9.05 2.90 13.62; F92 6.55 3.48 13.26; F96 7.24 1.92 14.81; H97 5.46 2.19 15.39; O98 4.54 2.23 15.08; H99 4.62 1.51 13.37; H100 3.98 1.90 15.79"}, "notes_on_the_results": {"doubts": ["Another proposed path, which might be lower, came to nothing in DFT. It reacted in another way first.", "In the surface after the step F91 bridges Si61 and Si62, which the equation doesn't show."]}, "run_times": ["search for the lowest product with the learned potential PET-MAD and D3(BJ), 2 runs (97 to 100 atoms): 325 to 333 s each on 16 vCPUs (Intel Xeon).", "search for the step's paths with the learned potential PET-MAD and D3(BJ) (100 atoms): 3,713 s on 16 vCPUs (AMD EPYC).", "starts for a second search with the learned potential PET-MAD and D3(BJ) (100 atoms): 355 s on 8 vCPUs (AMD EPYC).", "searches for saddles and their ends with a learned potential, and not DFT (100 atoms): 203 s on one shared H100.", "r²SCAN+rVV10 relaxation in VASP, with the learned potential PET-MAD choosing the steps, 10 runs (95 to 100 atoms): 179 to 381 s each on 32 vCPUs (AMD EPYC, Intel Xeon).", "r²SCAN+rVV10 single point in VASP, after a rough start in RPBE, 13 runs (95 to 100 atoms): 145 to 298 s each on 32 vCPUs (AMD EPYC, Intel Xeon).", "r²SCAN+rVV10 relaxation of a molecule in VASP, with the learned potential PET-MAD choosing the steps, 3 runs (2 to 3 atoms): 79 to 112 s each on 8 vCPUs (AMD EPYC).", "r²SCAN+rVV10 single point of a molecule in VASP, after a rough start in RPBE, 3 runs (2 to 3 atoms): 79 to 94 s each on 8 vCPUs (AMD EPYC, Intel Xeon).", "r²SCAN+rVV10 search for saddles and their ends in VASP, with the learned potential PET-MAD choosing the steps (100 atoms): 11,589 s on 32 vCPUs (AMD EPYC).", "first guesses at the step's saddles with the learned potential PET-MAD and D3(BJ) (97 atoms): 375 s on 16 vCPUs (AMD EPYC).", "relaxations with a learned potential, and not DFT (97 atoms): 32 s on one shared H100.", "checks of the proposed structures with the learned potential PET-MAD and D3(BJ) (97 atoms): 23 s on 8 vCPUs (AMD EPYC).", "rev-vdW-DF2 single point in VASP, after a rough start in RPBE, 6 runs (95 to 100 atoms): 81 to 269 s each on 16 vCPUs (AMD EPYC, Intel Xeon).", "RPBE single point in VASP, after a rough start in RPBE, 6 runs (95 to 100 atoms): 110 to 142 s each on 16 vCPUs (AMD EPYC, Intel Xeon).", "HSE06-D3(BJ) single point in VASP, after a rough start in RPBE, 6 runs (95 to 100 atoms): 160 to 333 s each on 32 vCPUs (AMD EPYC, Intel Xeon).", "rev-vdW-DF2 single point of a molecule in VASP, after a rough start in RPBE, 3 runs (2 to 3 atoms): 32 to 38 s each on 8 vCPUs (AMD EPYC, Intel Xeon).", "RPBE single point of a molecule in VASP, after a rough start in RPBE, 3 runs (2 to 3 atoms): 19 to 20 s each on 8 vCPUs (AMD EPYC, Intel Xeon).", "HSE06-D3(BJ) single point of a molecule in VASP, after a rough start in RPBE, 3 runs (2 to 3 atoms): 25 to 30 s each on 8 vCPUs (AMD EPYC, Intel Xeon).", "r²SCAN+rVV10 force constants by finite differences in VASP, 5 runs (95 to 100 atoms): 2,659 to 3,686 s each on 32 vCPUs (AMD EPYC, Intel Xeon).", "r²SCAN+rVV10 force constants by finite differences in VASP, 3 runs (2 to 3 atoms): 263 to 425 s each on 8 vCPUs (AMD EPYC, Intel Xeon).", "search for adsorbed complexes with the learned potential PET-MAD and D3(BJ), 2 runs (100 atoms): 517 to 749 s each on 16 vCPUs (AMD EPYC)."]}